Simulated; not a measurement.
{"series": "on α-cristobalite SiO₂(101) with 4.9 single silanols per nm²: first TaL₅ binds at O–H and loses L as HL; then H₂O replaces the grafted group's L with OH, releasing HL; and in this step H₂O replaces the grafted group's L with OH, releasing HL", "what_changes": "the ligand L", "about": "These values are gathered from the members' own records, and the series may have further members that aren't given here. A pair of members is compared in the methods that have both. The methods disagree on it if two put it in opposite orders, each by more than any stated margin, and it's otherwise too close to tell if one is within that margin. Signs are counted likewise. A percentage is null where the mean size is within the margin. Agreement between methods doesn't show that they're right.", "quantities": [{"quantity": "the largest rise on the whole way from the reactants to the products, any desorption included, in eV", "methods_and_checks": ["Plane-wave PAW DFT on slabs in VASP 6.6.1, with no zero-point terms. A learned potential proposed the structures, r²SCAN+rVV10 converged them, and any other method is a single point on those. This sort of step missed our check against measurements. Against 4 measured apparent activation energies, of silanes with silica's OH and of water with Al–CH₃, with zero-point terms added, r²SCAN+rVV10 was off by 0.27 eV on average (31% of their mean size), and too low in 2. On the same structures the error was 0.26 eV (30%) in HSE06-D3(BJ), 0.28 eV (33%) in rev-vdW-DF2, 0.48 eV (56%) in RPBE. Of 5 differences over 0.3 eV between those cases, r²SCAN+rVV10 had the right sign in 3, and was off by 0.45 eV (55%) on average. One reference was measured in supercritical CO₂, and one is our slope through two measured rates. No barrier of a metal precursor, or on a nitride, was checked. As a rough test of energies, one molecule's ligand exchanges in r²SCAN+rVV10 released this share of a whole cycle's measured heat, which includes the film's condensation: 72% for Al₂O₃. These checks, and any counts of repeated searches, are from calculations in our DFT code, another code. On our DFT code's structures for 81 cases, VASP's barriers and energies differed from that code's by a mean 0.016 eV in r²SCAN+rVV10 (1.4% of their mean size), by 0.009 eV or less in HSE06-D3(BJ) and RPBE (under 1%), and by 0.031 eV in rev-vdW-DF2 (3%). In the 38 quickest of 64 cases that were repeated whole, r²SCAN+rVV10's values differed by a median 0.013 eV (1%). But three of those searches ended with another path or site, and had values up to fourfold, or 1.5 eV, apart. RPBE has no dispersion term, so can put a state that dispersion binds, as it does a large adsorbed molecule, far too high. The methods' agreement is therefore also counted without it. A value “on a cluster” is a hybrid's on the slab, corrected to the named method on a cluster that is cut from it, and so isn't independent of that hybrid's."], "members": [{"member": "Cl", "note": "No saddle was found.", "r²SCAN+rVV10": 1.21, "HSE06-D3(BJ)": 1.1, "rev-vdW-DF2": 1.08, "RPBE": 0.64, "ωB97M-V on a cluster": 1.1}, {"member": "NMe₂", "r²SCAN+rVV10": 1.08, "HSE06-D3(BJ)": 0.98, "rev-vdW-DF2": 0.99, "RPBE": 0.78, "ωB97M-V on a cluster": 1.0}], "agreement": {"margin": 0.03, "all methods but RPBE and ωB97M-V on a cluster": {"on_each_member's_sign": {"agree": 2, "disagree": 0}, "on_each_pair's_order": {"agree": 1, "disagree": 0}}, "all methods": {"on_each_member's_sign": {"agree": 2, "disagree": 0}, "on_each_pair's_order": {"agree": 0, "disagree": 1}}, "HSE06-D3(BJ) against r²SCAN+rVV10": {"on_each_member's_sign": {"agree": 2, "disagree": 0}, "on_each_pair's_order": {"agree": 1, "disagree": 0}, "mean_difference": -0.105, "mean_absolute_difference_as_percent_of_the_mean_size": 9.2, "mean_absolute_difference_in_changes_between_members_as_percent_of_their_mean_size": 7.7}, "rev-vdW-DF2 against r²SCAN+rVV10": {"on_each_member's_sign": {"agree": 2, "disagree": 0}, "on_each_pair's_order": {"agree": 1, "disagree": 0}, "mean_difference": -0.11, "mean_absolute_difference_as_percent_of_the_mean_size": 9.6, "mean_absolute_difference_in_changes_between_members_as_percent_of_their_mean_size": 30.8}, "RPBE against r²SCAN+rVV10": {"on_each_member's_sign": {"agree": 2, "disagree": 0}, "on_each_pair's_order": {"agree": 0, "disagree": 1}, "mean_difference": -0.435, "mean_absolute_difference_as_percent_of_the_mean_size": 38.0, "mean_absolute_difference_in_changes_between_members_as_percent_of_their_mean_size": 207.7}, "ωB97M-V on a cluster against r²SCAN+rVV10": {"on_each_member's_sign": {"agree": 2, "disagree": 0}, "on_each_pair's_order": {"agree": 1, "disagree": 0}, "mean_difference": -0.095, "mean_absolute_difference_as_percent_of_the_mean_size": 8.3, "mean_absolute_difference_in_changes_between_members_as_percent_of_their_mean_size": 23.1}}}, {"quantity": "the adsorption energy, in eV", "methods_and_checks": ["Plane-wave PAW DFT on slabs in VASP 6.6.1, with no zero-point terms. A learned potential proposed the structures, r²SCAN+rVV10 converged them, and any other method is a single point on those. This sort of step missed our check against measurements. Against 4 measured apparent activation energies, of silanes with silica's OH and of water with Al–CH₃, with zero-point terms added, r²SCAN+rVV10 was off by 0.27 eV on average (31% of their mean size), and too low in 2. On the same structures the error was 0.26 eV (30%) in HSE06-D3(BJ), 0.28 eV (33%) in rev-vdW-DF2, 0.48 eV (56%) in RPBE. Of 5 differences over 0.3 eV between those cases, r²SCAN+rVV10 had the right sign in 3, and was off by 0.45 eV (55%) on average. One reference was measured in supercritical CO₂, and one is our slope through two measured rates. No barrier of a metal precursor, or on a nitride, was checked. As a rough test of energies, one molecule's ligand exchanges in r²SCAN+rVV10 released this share of a whole cycle's measured heat, which includes the film's condensation: 72% for Al₂O₃. These checks, and any counts of repeated searches, are from calculations in our DFT code, another code. On our DFT code's structures for 81 cases, VASP's barriers and energies differed from that code's by a mean 0.016 eV in r²SCAN+rVV10 (1.4% of their mean size), by 0.009 eV or less in HSE06-D3(BJ) and RPBE (under 1%), and by 0.031 eV in rev-vdW-DF2 (3%). In the 38 quickest of 64 cases that were repeated whole, r²SCAN+rVV10's values differed by a median 0.013 eV (1%). But three of those searches ended with another path or site, and had values up to fourfold, or 1.5 eV, apart. RPBE has no dispersion term, so can put a state that dispersion binds, as it does a large adsorbed molecule, far too high. The methods' agreement is therefore also counted without it. A value “on a cluster” is a hybrid's on the slab, corrected to the named method on a cluster that is cut from it, and so isn't independent of that hybrid's."], "members": [{"member": "Cl", "note": "In its adsorbed state a bond of the surface's own has already changed.", "r²SCAN+rVV10": -1.08, "HSE06-D3(BJ)": -1.03, "rev-vdW-DF2": -0.97, "RPBE": -0.64, "ωB97M-V on a cluster": -1.02}, {"member": "NMe₂", "r²SCAN+rVV10": -1.1, "HSE06-D3(BJ)": -0.92, "rev-vdW-DF2": -0.97, "RPBE": -0.4, "ωB97M-V on a cluster": -1.0}], "agreement": {"margin": 0.03, "all methods but RPBE and ωB97M-V on a cluster": {"on_each_member's_sign": {"agree": 2, "disagree": 0}, "on_each_pair's_order": {"agree": 0, "disagree": 0, "too_close_to_tell": 1}}, "all methods": {"on_each_member's_sign": {"agree": 2, "disagree": 0}, "on_each_pair's_order": {"agree": 0, "disagree": 0, "too_close_to_tell": 1}}, "HSE06-D3(BJ) against r²SCAN+rVV10": {"on_each_member's_sign": {"agree": 2, "disagree": 0}, "on_each_pair's_order": {"agree": 0, "disagree": 0, "too_close_to_tell": 1}, "mean_difference": 0.115, "mean_absolute_difference_as_percent_of_the_mean_size": 10.6, "mean_absolute_difference_in_changes_between_members_as_percent_of_their_mean_size": null}, "rev-vdW-DF2 against r²SCAN+rVV10": {"on_each_member's_sign": {"agree": 2, "disagree": 0}, "on_each_pair's_order": {"agree": 0, "disagree": 0, "too_close_to_tell": 1}, "mean_difference": 0.12, "mean_absolute_difference_as_percent_of_the_mean_size": 11.0, "mean_absolute_difference_in_changes_between_members_as_percent_of_their_mean_size": null}, "RPBE against r²SCAN+rVV10": {"on_each_member's_sign": {"agree": 2, "disagree": 0}, "on_each_pair's_order": {"agree": 0, "disagree": 0, "too_close_to_tell": 1}, "mean_difference": 0.57, "mean_absolute_difference_as_percent_of_the_mean_size": 52.3, "mean_absolute_difference_in_changes_between_members_as_percent_of_their_mean_size": null}, "ωB97M-V on a cluster against r²SCAN+rVV10": {"on_each_member's_sign": {"agree": 2, "disagree": 0}, "on_each_pair's_order": {"agree": 0, "disagree": 0, "too_close_to_tell": 1}, "mean_difference": 0.08, "mean_absolute_difference_as_percent_of_the_mean_size": 7.3, "mean_absolute_difference_in_changes_between_members_as_percent_of_their_mean_size": null}}}, {"quantity": "the reaction energy, in eV", "methods_and_checks": ["Plane-wave PAW DFT on slabs in VASP 6.6.1, with no zero-point terms. A learned potential proposed the structures, r²SCAN+rVV10 converged them, and any other method is a single point on those. This sort of step missed our check against measurements. Against 4 measured apparent activation energies, of silanes with silica's OH and of water with Al–CH₃, with zero-point terms added, r²SCAN+rVV10 was off by 0.27 eV on average (31% of their mean size), and too low in 2. On the same structures the error was 0.26 eV (30%) in HSE06-D3(BJ), 0.28 eV (33%) in rev-vdW-DF2, 0.48 eV (56%) in RPBE. Of 5 differences over 0.3 eV between those cases, r²SCAN+rVV10 had the right sign in 3, and was off by 0.45 eV (55%) on average. One reference was measured in supercritical CO₂, and one is our slope through two measured rates. No barrier of a metal precursor, or on a nitride, was checked. As a rough test of energies, one molecule's ligand exchanges in r²SCAN+rVV10 released this share of a whole cycle's measured heat, which includes the film's condensation: 72% for Al₂O₃. These checks, and any counts of repeated searches, are from calculations in our DFT code, another code. On our DFT code's structures for 81 cases, VASP's barriers and energies differed from that code's by a mean 0.016 eV in r²SCAN+rVV10 (1.4% of their mean size), by 0.009 eV or less in HSE06-D3(BJ) and RPBE (under 1%), and by 0.031 eV in rev-vdW-DF2 (3%). In the 38 quickest of 64 cases that were repeated whole, r²SCAN+rVV10's values differed by a median 0.013 eV (1%). But three of those searches ended with another path or site, and had values up to fourfold, or 1.5 eV, apart. RPBE has no dispersion term, so can put a state that dispersion binds, as it does a large adsorbed molecule, far too high. The methods' agreement is therefore also counted without it. A value “on a cluster” is a hybrid's on the slab, corrected to the named method on a cluster that is cut from it, and so isn't independent of that hybrid's."], "members": [{"member": "Cl", "r²SCAN+rVV10": -0.17, "HSE06-D3(BJ)": -0.1, "rev-vdW-DF2": -0.16, "RPBE": -0.15}, {"member": "NMe₂", "r²SCAN+rVV10": -0.59, "HSE06-D3(BJ)": -0.47, "rev-vdW-DF2": -0.48, "RPBE": -0.7, "ωB97M-V on a cluster": -0.6}], "agreement": {"margin": 0.03, "all methods but RPBE and ωB97M-V on a cluster": {"on_each_member's_sign": {"agree": 2, "disagree": 0}, "on_each_pair's_order": {"agree": 1, "disagree": 0}}, "all methods": {"on_each_member's_sign": {"agree": 2, "disagree": 0}, "on_each_pair's_order": {"agree": 1, "disagree": 0}}, "HSE06-D3(BJ) against r²SCAN+rVV10": {"on_each_member's_sign": {"agree": 2, "disagree": 0}, "on_each_pair's_order": {"agree": 1, "disagree": 0}, "mean_difference": 0.095, "mean_absolute_difference_as_percent_of_the_mean_size": 25.0, "mean_absolute_difference_in_changes_between_members_as_percent_of_their_mean_size": 11.9}, "rev-vdW-DF2 against r²SCAN+rVV10": {"on_each_member's_sign": {"agree": 2, "disagree": 0}, "on_each_pair's_order": {"agree": 1, "disagree": 0}, "mean_difference": 0.06, "mean_absolute_difference_as_percent_of_the_mean_size": 15.8, "mean_absolute_difference_in_changes_between_members_as_percent_of_their_mean_size": 23.8}, "RPBE against r²SCAN+rVV10": {"on_each_member's_sign": {"agree": 2, "disagree": 0}, "on_each_pair's_order": {"agree": 1, "disagree": 0}, "mean_difference": -0.045, "mean_absolute_difference_as_percent_of_the_mean_size": 17.1, "mean_absolute_difference_in_changes_between_members_as_percent_of_their_mean_size": 31.0}}}]}